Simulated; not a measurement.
{"formula": "FrAuTl2", "space_group": "Cmcm", "property": "Mössbauer parameters", "of": {"nucleus": "197Au"}, "method": {"name": "r²SCAN", "program": "dft", "known_error": "Those of linear gold(I) were 11 to 38% too small, and those of square-planar gold(III) up to 1.9 mm/s off, most of all where the measured one is near zero."}, "notes": ["Spin–orbit coupling is left out, which can move the gradients at and beside Au and Tl. In our tests it moved some heavy elements' by next to nothing, and Bi's in Bi₂Se₃ by over half.", "The line was fitted to shifts from −1.47 to +2.45 mm/s, so one outside that range may be further off.", "The remaining notes are on the crystal's structure and ground state.", "Nearly all the compounds of Fr from which the hull is built are copies of like elements' compounds, so a missing competing phase is likelier than usual."], "values": {"sites": {"Au": {"isomer_shift_mm_per_s": null, "quadrupole_splitting_mm_per_s": 1.66, "Vzz_1e21_V_per_m2": 14.6, "asymmetry": 0.68, "Vzz_axis": "along b"}}}, "structure": {"cell": {"a": 4.597, "b": 14.249, "c": 8.687}, "sites": [["Fr", "4c", 0, 0.0375, 0.25], ["Au", "4c", 0, 0.7638, 0.25], ["Tl", "8f", 0, 0.3284, 0.0571]], "relaxed_in": "r²SCAN", "starting_structure": "a guess, made by putting other elements into another crystal's structure, with its cell estimated from like compounds, by learned potentials and a fit to DFT's volumes"}, "ground_state": {"method": "r²SCAN", "program": "dft", "energy_above_hull_meV_per_atom": 2, "magnetic_order": "none"}, "notes_on_the_results": {"notes": ["The parameters are for atoms at rest. Velocities are for the γ ray of 77.3 keV. The splitting has the sign of eQVzz, for the ground level's tabulated quadrupole moment Q of +547 mb (Stone, IAEA, INDC(NDS)-0833, 2021).", "At Au the isomer shift comes out as +4.51 mm/s.", "By Löwdin's projections in the DFT code, Au's d orbitals hold 9.72 electrons, and dxy + dx²−y² − (dxz + dyz)/2 − dz² is −0.08, with z along the axis of Vzz. These counts move charge from anions to cations, so they compare only between sites with like neighbours, and to about 0.03 electron. A positive imbalance makes Vzz more positive, but uneven p orbitals, which aren't counted, often outweigh it.", "The isomer shift is against a source in Pt, from the density at the nucleus by a straight line that is fitted to the measured shifts of 12 sites. It misses those by nearly a fifth of their range, so the shift isn't given as a value."]}, "run_times": {"this_property": ["r²SCAN single point with electric field gradients (8 atoms, 1,440 k-points): 77 s on 4 vCPUs (Intel Xeon).", "r²SCAN single point with electric field gradients on a coarser k-mesh as a check (8 atoms, 750 k-points): 99 s on 4 vCPUs (Intel Xeon).", "r²SCAN single point (8 atoms, 324 k-points): 26 s on 4 vCPUs (AMD EPYC).", "Together these used 13 vCPU-minutes."]}}